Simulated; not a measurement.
{"material": "AgMg(110) on MoSi₂(101) (molybdenum disilicide structure)", "family": "metal films on silicides and a germanide", "design": {"metal": "AgMg(110)", "substrate": "MoSi2(101)"}, "interface": "AgMg(110) on MoSi₂(101) (molybdenum disilicide structure)", "metal_structure": "caesium chloride", "model": "A clean film on a clean face, at 0 K. It is strained to a common cell with at least six of its atoms to a layer, and never to a smaller one or a multiple of that, even where the two lattices match, so it usually meets the face at many different sites. The work of adhesion is the work to part them, or twice the metal's surface energy if that is less. The contact angle follows from it by the Young–Dupré equation.", "method": "r²SCAN+rVV10 with PAW at 450 eV, in the DFT code. The learned potential PET-MAD searched for the face's reconstruction and the film's placing, and DFT relaxed the lowest that it found, with the ceramic's lower half held and the film's outer layers rigid. There is no dipole correction. Each material's crystal and surface energy, and an insulator's band edges, were calculated once beforehand, and aren't among this design's timed runs.", "check_against_measurements": {"summary": "No measurement of wetting was found for these crystals, so the values are unchecked. On insulating oxides and halides, the same method's changes were 0.73 J/m² off, against 0.84 for predicting none.", "properties": {}}, "warnings": ["The film is perfectly ordered, and none of its elements is let gather at a face. Its contact angle is only formal."], "work_of_adhesion_J_per_m2": 2.18, "work_to_part_J_per_m2": 2.23, "work_to_part_before_sides_relax_J_per_m2": 2.41, "work_to_part_by_PET_MAD_J_per_m2": 1.93, "given_back_as_sides_relax_J_per_m2": {"film": 0.13, "ceramic": 0.05}, "contact_angle_degrees": 0, "metal_surface_energy_J_per_m2": 1.09, "ceramic_surface_energy_mean_of_both_faces_J_per_m2": 2.61, "first_layer_above_highest_ceramic_atom_angstrom": 2.01, "first_layer_to_nearest_ceramic_atom": {"Ag–Si": {"least_angstrom": 2.46, "mean_angstrom": 2.61, "film_atoms": 7, "film_atoms_near_the_least": 7, "near_means_within_angstrom": 0.35}, "Ag–Mo": {"least_angstrom": 3.05, "mean_angstrom": 3.3, "film_atoms": 7, "film_atoms_near_the_least": 5, "near_means_within_angstrom": 0.35}, "Mg–Si": {"least_angstrom": 2.59, "mean_angstrom": 2.68, "film_atoms": 7, "film_atoms_near_the_least": 7, "near_means_within_angstrom": 0.35}, "Mg–Mo": {"least_angstrom": 2.93, "mean_angstrom": 3.25, "film_atoms": 7, "film_atoms_near_the_least": 4, "near_means_within_angstrom": 0.35}}, "in_the_top_angstrom_of_a_cell_of_the_bare_face": "1 Si and 1 Mo", "area_angstrom2": 107.9, "film_principal_strains": [0.0392, -0.0294], "angle_as_laid_between_film_shortest_in_plane_bond_and_face_shortest_repeat_degrees": 32.2, "k_mesh": [6, 1, 1], "crystals": ["MoSi₂ is indexed in I4/mmm, with a = 3.197 Å, c = 7.811 Å, as DFT relaxed it. It started from the Crystallography Open Database's entry 1010282, which PET-MAD relaxed first.", "AgMg is indexed in Pm-3m, with a = 3.288 Å, as DFT relaxed it. It started from the Crystallography Open Database's entry 1509456, which PET-MAD relaxed first."], "structure_relaxed_by_PET_MAD": {"cell_angstrom": [[-3.38, 2.989, 0.0], [-15.819, -17.937, 0.0], [0.0, 0.0, 27.6]], "elements": ["Si", "Si", "Si", "Si", "Si", "Si", "Si", "Si", "Mo", "Mo", "Mo", "Mo", "Mo", "Mo", "Mo", "Mo", "Si", "Si", "Si", "Si", "Si", "Si", "Si", "Si", "Si", "Si", "Si", "Si", "Si", "Si", "Si", "Si", "Mo", "Mo", "Mo", "Mo", "Mo", "Mo", "Mo", "Mo", "Si", "Si", "Si", "Si", "Si", "Si", "Si", "Si", "Si", "Si", "Si", "Si", "Si", "Si", "Si", "Si", "Mo", "Mo", "Mo", "Mo", "Mo", "Mo", "Mo", "Mo", "Si", "Si", "Si", "Si", "Si", "Si", "Si", "Si", "Mg", "Mg", "Mg", "Mg", "Mg", "Mg", "Mg", "Ag", "Ag", "Ag", "Ag", "Ag", "Ag", "Ag", "Mg", "Mg", "Mg", "Mg", "Mg", "Mg", "Mg", "Ag", "Ag", "Ag", "Ag", "Ag", "Ag", "Ag", "Mg", "Mg", "Mg", "Mg", "Mg", "Mg", "Mg", "Ag", "Ag", "Ag", "Ag", "Ag", "Ag", "Ag", "Mg", "Mg", "Mg", "Mg", "Mg", "Mg", "Mg", "Ag", "Ag", "Ag", "Ag", "Ag", "Ag", "Ag"], "positions_angstrom": [[-17.978, -13.7, 5.5], [-13.466, -13.7, 5.5], [-11.201, -7.721, 5.5], [-12.334, -10.71, 5.5], [-10.069, -4.731, 5.5], [-5.556, -4.731, 5.5], [-3.292, 1.248, 5.5], [-4.424, -1.742, 5.5], [-15.76, -12.832, 6.389], [-14.628, -9.842, 6.389], [-8.983, -6.853, 6.389], [-10.115, -9.842, 6.389], [-7.851, -3.863, 6.389], [-6.719, -0.874, 6.389], [-16.892, -15.821, 6.389], [-2.206, -0.874, 6.389], [-14.681, -14.95, 7.295], [-13.549, -11.96, 7.295], [-11.284, -5.981, 7.295], [-12.416, -8.97, 7.295], [-6.771, -5.981, 7.295], [-5.639, -2.992, 7.295], [-19.194, -14.95, 7.295], [-4.507, -0.002, 7.295], [-16.929, -14.098, 8.276], [-15.797, -11.108, 8.276], [-10.152, -8.119, 8.276], [-11.284, -11.108, 8.276], [-9.02, -5.129, 8.276], [-7.888, -2.14, 8.276], [-2.243, 0.85, 8.276], [-3.375, -2.14, 8.276], [-14.67, -13.244, 9.281], [-13.538, -10.255, 9.281], [-7.893, -7.266, 9.281], [-12.406, -7.266, 9.281], [-6.761, -4.276, 9.281], [-5.628, -1.287, 9.281], [-15.802, -16.234, 9.281], [-4.496, 1.703, 9.281], [-16.948, -12.396, 10.274], [-12.42, -12.388, 10.269], [-10.159, -6.42, 10.281], [-11.295, -9.408, 10.306], [-9.023, -3.413, 10.304], [-4.516, -3.421, 10.3], [-18.074, -15.347, 10.303], [-3.379, -0.409, 10.283], [-15.801, -14.527, 11.267], [-14.671, -11.571, 11.198], [-9.01, -8.573, 11.26], [-13.526, -8.598, 11.25], [-7.862, -5.556, 11.259], [-6.742, -2.577, 11.28], [-1.084, 0.487, 11.24], [-5.604, 0.432, 11.239], [-14.669, -16.625, 12.242], [-13.556, -13.68, 12.141], [-11.29, -7.708, 12.23], [-12.432, -10.736, 12.237], [-6.769, -7.721, 12.184], [-5.628, -4.698, 12.242], [-3.388, 1.346, 12.191], [-4.479, -1.701, 12.196], [-15.758, -12.789, 13.124], [-11.376, -12.932, 13.035], [-9.023, -6.844, 13.044], [-10.252, -9.906, 13.055], [-7.944, -3.834, 13.126], [-3.338, -3.799, 13.07], [-17.006, -15.736, 13.178], [-2.285, -0.723, 12.998], [-10.166, -3.629, 14.875], [-12.31, -6.084, 15.13], [-14.705, -8.57, 15.268], [-17.132, -11.288, 14.996], [-19.254, -14.52, 14.826], [-21.501, -16.931, 15.273], [-23.835, -19.302, 15.256], [-9.623, -6.33, 15.385], [-11.871, -8.903, 14.956], [-14.126, -11.406, 15.091], [-16.581, -14.115, 15.229], [-18.635, -17.181, 15.163], [-21.003, -19.557, 15.145], [-23.12, -21.968, 15.516], [-8.506, -5.255, 17.614], [-10.778, -7.784, 17.479], [-13.043, -10.291, 17.475], [-15.319, -12.882, 17.437], [-17.569, -15.561, 17.438], [-19.795, -18.141, 17.514], [-22.033, -20.626, 17.586], [-11.297, -4.986, 17.427], [-13.551, -7.51, 17.482], [-15.899, -10.097, 17.356], [-18.168, -12.728, 17.298], [-20.338, -15.337, 17.371], [-22.646, -17.912, 17.518], [-24.908, -20.475, 17.494], [-10.201, -3.755, 19.775], [-12.461, -6.317, 19.775], [-14.72, -8.88, 19.775], [-16.98, -11.442, 19.775], [-19.24, -14.004, 19.775], [-21.5, -16.567, 19.775], [-23.76, -19.129, 19.775], [-9.64, -6.531, 19.775], [-11.9, -9.093, 19.775], [-14.16, -11.656, 19.775], [-16.42, -14.218, 19.775], [-18.68, -16.78, 19.775], [-20.94, -19.343, 19.775], [-23.2, -21.905, 19.775], [-8.511, -5.249, 22.1], [-10.77, -7.812, 22.1], [-13.03, -10.374, 22.1], [-15.29, -12.937, 22.1], [-17.55, -15.499, 22.1], [-19.81, -18.062, 22.1], [-22.07, -20.624, 22.1], [-11.331, -5.036, 22.1], [-13.59, -7.598, 22.1], [-15.85, -10.161, 22.1], [-18.11, -12.723, 22.1], [-20.37, -15.286, 22.1], [-22.63, -17.848, 22.1], [-24.89, -20.41, 22.1]]}, "structure_relaxed_by_DFT": {"cell_angstrom": [[-3.38, 2.989, 0.0], [-15.819, -17.937, 0.0], [0.0, 0.0, 27.6]], "elements": ["Si", "Si", "Si", "Si", "Si", "Si", "Si", "Si", "Mo", "Mo", "Mo", "Mo", "Mo", "Mo", "Mo", "Mo", "Si", "Si", "Si", "Si", "Si", "Si", "Si", "Si", "Si", "Si", "Si", "Si", "Si", "Si", "Si", "Si", "Mo", "Mo", "Mo", "Mo", "Mo", "Mo", "Mo", "Mo", "Si", "Si", "Si", "Si", "Si", "Si", "Si", "Si", "Si", "Si", "Si", "Si", "Si", "Si", "Si", "Si", "Mo", "Mo", "Mo", "Mo", "Mo", "Mo", "Mo", "Mo", "Si", "Si", "Si", "Si", "Si", "Si", "Si", "Si", "Mg", "Mg", "Mg", "Mg", "Mg", "Mg", "Mg", "Ag", "Ag", "Ag", "Ag", "Ag", "Ag", "Ag", "Mg", "Mg", "Mg", "Mg", "Mg", "Mg", "Mg", "Ag", "Ag", "Ag", "Ag", "Ag", "Ag", "Ag", "Mg", "Mg", "Mg", "Mg", "Mg", "Mg", "Mg", "Ag", "Ag", "Ag", "Ag", "Ag", "Ag", "Ag", "Mg", "Mg", "Mg", "Mg", "Mg", "Mg", "Mg", "Ag", "Ag", "Ag", "Ag", "Ag", "Ag", "Ag"], "positions_angstrom": [[-17.978, -13.7, 5.5], [-13.466, -13.7, 5.5], [-11.201, -7.721, 5.5], [-12.334, -10.71, 5.5], [-10.069, -4.731, 5.5], [-5.556, -4.731, 5.5], [-3.292, 1.248, 5.5], [-4.424, -1.742, 5.5], [-15.76, -12.832, 6.389], [-14.628, -9.842, 6.389], [-8.983, -6.853, 6.389], [-10.115, -9.842, 6.389], [-7.851, -3.863, 6.389], [-6.719, -0.874, 6.389], [-16.892, -15.821, 6.389], [-2.206, -0.874, 6.389], [-14.681, -14.95, 7.295], [-13.549, -11.96, 7.295], [-11.284, -5.981, 7.295], [-12.416, -8.97, 7.295], [-6.771, -5.981, 7.295], [-5.639, -2.992, 7.295], [-19.194, -14.95, 7.295], [-4.507, -0.002, 7.295], [-16.929, -14.098, 8.276], [-15.797, -11.108, 8.276], [-10.152, -8.119, 8.276], [-11.284, -11.108, 8.276], [-9.02, -5.129, 8.276], [-7.888, -2.14, 8.276], [-2.243, 0.85, 8.276], [-3.375, -2.14, 8.276], [-14.67, -13.244, 9.281], [-13.538, -10.255, 9.281], [-7.893, -7.266, 9.281], [-12.406, -7.266, 9.281], [-6.761, -4.276, 9.281], [-5.628, -1.287, 9.281], [-15.802, -16.234, 9.281], [-4.496, 1.703, 9.281], [-16.948, -12.398, 10.272], [-12.421, -12.386, 10.263], [-10.155, -6.422, 10.27], [-11.293, -9.401, 10.293], [-9.015, -3.414, 10.295], [-4.508, -3.42, 10.292], [-18.072, -15.357, 10.281], [-3.378, -0.418, 10.27], [-15.818, -14.527, 11.257], [-14.686, -11.566, 11.192], [-9.023, -8.572, 11.242], [-13.532, -8.573, 11.234], [-7.868, -5.556, 11.247], [-6.742, -2.56, 11.268], [-1.108, 0.474, 11.22], [-5.616, 0.43, 11.228], [-14.711, -16.627, 12.221], [-13.59, -13.656, 12.145], [-11.315, -7.691, 12.214], [-12.458, -10.711, 12.22], [-6.793, -7.718, 12.176], [-5.657, -4.691, 12.228], [-3.426, 1.337, 12.165], [-4.503, -1.692, 12.184], [-15.816, -12.781, 13.074], [-11.393, -12.901, 12.984], [-9.041, -6.843, 12.998], [-10.264, -9.868, 13.026], [-7.97, -3.813, 13.063], [-3.361, -3.778, 13.05], [-17.048, -15.738, 13.125], [-2.308, -0.724, 12.967], [-10.176, -3.657, 14.903], [-12.35, -6.124, 15.16], [-14.662, -8.602, 15.257], [-17.094, -11.305, 15.029], [-19.251, -14.396, 14.892], [-21.531, -16.868, 15.26], [-23.859, -19.274, 15.23], [-9.647, -6.35, 15.336], [-11.866, -8.92, 14.948], [-14.051, -11.435, 14.97], [-16.553, -14.169, 15.194], [-18.652, -17.1, 15.128], [-21.015, -19.498, 15.147], [-23.148, -21.975, 15.437], [-8.515, -5.266, 17.561], [-10.791, -7.807, 17.44], [-13.049, -10.302, 17.411], [-15.309, -12.872, 17.378], [-17.571, -15.553, 17.417], [-19.808, -18.131, 17.47], [-22.053, -20.632, 17.534], [-11.297, -5.006, 17.427], [-13.566, -7.528, 17.477], [-15.892, -10.095, 17.348], [-18.157, -12.736, 17.271], [-20.347, -15.317, 17.36], [-22.663, -17.911, 17.482], [-24.932, -20.484, 17.453], [-10.208, -3.759, 19.742], [-12.467, -6.321, 19.742], [-14.727, -8.883, 19.742], [-16.987, -11.446, 19.742], [-19.247, -14.008, 19.742], [-21.507, -16.571, 19.742], [-23.767, -19.133, 19.742], [-9.647, -6.534, 19.742], [-11.907, -9.097, 19.742], [-14.167, -11.659, 19.742], [-16.427, -14.222, 19.742], [-18.687, -16.784, 19.742], [-20.946, -19.347, 19.742], [-23.206, -21.909, 19.742], [-8.517, -5.253, 22.066], [-10.777, -7.816, 22.066], [-13.037, -10.378, 22.066], [-15.297, -12.941, 22.066], [-17.557, -15.503, 22.066], [-19.817, -18.065, 22.066], [-22.076, -20.628, 22.066], [-11.338, -5.04, 22.066], [-13.597, -7.602, 22.066], [-15.857, -10.165, 22.066], [-18.117, -12.727, 22.066], [-20.377, -15.29, 22.066], [-22.637, -17.852, 22.066], [-24.896, -20.414, 22.066]]}, "work_of_adhesion_is_capped": "The calculated work to part is larger than the metal's own work of cohesion, so the work of adhesion is the latter. The work to part is the interface's, and a margin of under about 0.1 J/m² doesn't settle which would break first.", "run_times": ["search of a film's placings with PET-MAD (128 atoms): 83 s on 16 vCPUs (AMD EPYC).", "r²SCAN+rVV10 relaxation of a slab, 5 runs (56 to 128 atoms): 68 to 396 s each on 16 vCPUs (AMD EPYC, Intel Xeon)."]}